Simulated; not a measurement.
{"formula": "NiCr2O4", "space_group": "Imma", "property": "the elastic constants, and the bulk, shear and Young's moduli", "method": {"name": "small strains, starting from the crystal as relaxed in MS2", "program": "VASP 6.6.1", "run_in": "MS2", "as_run": ["VASP strained the relaxed crystal, in MS2."], "by_quantity": ["bulk modulus: MS2, Hill's mean", "elastic constant C₁₁, elastic constant C₁₂, elastic constant C₁₃, elastic constant C₃₃, elastic constant C₄₄, elastic constant C₆₆: MS2; in the listed cell's axes, as a mean over any domains of the calculated Imma structure"], "in_general": "The cell is strained slightly along each independent direction, its atoms are relaxed, and the elastic constants are read from the stresses, in the ground state's own method and magnetic order. The moduli are Hill's means for a dense polycrystal at 0 K. They say how a perfect crystal gives at first, and nothing of when it yields or breaks. Our DFT code, VASP or ABINIT gives the forces and stresses, and our own scripts fit the constants to them. Outside our DFT code they also relax the atoms, and they correct VASP's stress for its cutoff."}, "notes": ["VASP strained the relaxed crystal, in MS2."], "values": {"bulk_modulus_in_GPa": 185, "shear_modulus_in_GPa": 64, "Young's_modulus_in_GPa": 172}, "structure": {"cell": {"a": 5.858, "b": 6.096, "c": 7.963}, "sites": [["Ni", "4e", 0, 0.25, 0.64], ["Cr", "4a", 0, 0, 0], ["Cr", "4c", 0.25, 0.25, 0.25], ["O", "8h", 0, 0.0335, 0.2477], ["O", "8i", 0.2235, 0.25, 0.0006]], "relaxed_in": "MS2", "starting_structure": "a measured one from the Crystallography Open Database"}, "notes_on_the_results": {"notes": ["Elastic constants in GPa (atoms relaxed under strains of about 1%, x along a and y in the plane of a and b): C₁₁ = 318, C₁₂ = 141, C₁₃ = 128, C₂₂ = 371, C₂₃ = 165, C₃₃ = 195, C₄₄ = 64.7, C₅₅ = 71.5, C₆₆ = 49.2.", "A polycrystal, by Hill's mean: bulk modulus 185 GPa, shear modulus 63.7 GPa, Young's modulus 172 GPa, Poisson's ratio 0.35."]}, "run_times": {"this_calculation": ["The learned potential PET-OMat, finite-difference Hessian to precondition DFT's relaxation, 7 runs (14 atoms): 12 to 13 s each on 4 vCPUs (AMD EPYC), summing to 88 s.", "VASP, MS2 relaxation in a fixed cell for the elastic constants, 7 runs (14 atoms, 5×5×5 k-mesh, spin-polarised): from 11 min (2 steps) to 65 min (4 steps) on 16 vCPUs, summing to 4.1 h.", "Together these used 66 vCPU-hours."]}}